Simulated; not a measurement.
{"property": "core-level binding energies and their shifts (XPS)", "surface": "bare Cu₂O(111)", "species": "Si2Cl6 (hexachlorodisilane), after a reaction on the surface. It is split into Cl4Si2 (bonded to the surface's Cu and O) and 2 × Cl (bonded to the surface's Cu). Within the adsorbate 2 Si–Cl bonds opened. Within the slab 2 Cu–O bonds opened and 1 Cu–O bond formed.", "structure_from": "r²SCAN+rVV10 in our DFT code relaxed it, after a search with a learned potential. That search was for the whole adsorbate and met this product on the way, so other products may lie lower, and the barrier to it wasn't calculated.", "series": ["Core levels of the products of the adsorption of Si2Cl6 on bare oxides, changing the oxide"], "slab": "The slab was cut from the bulk crystal, with 4 trilayers, of which the lowest 2 are held. Its back is bare and relaxed. Here its cell has 32 O, 64 Cu, 2 Si and 6 Cl in all, on 1.24 nm², which makes 0.81 of the added species per nm². This is the stoichiometric face, whose singly bonded Cu have sunk sideways, 1.6 Å from their sites, and move easily. A face without them may be more stable, and wasn't tried. The clean face is metastable, as a rearranged form of a slab of 96 atoms lies about 0.1 eV lower in r²SCAN+rVV10.", "definition": "A binding energy is the energy that takes one electron out of that atom's core shell, with the other electrons relaxed and the nuclei held, as in the main line of an X-ray photoelectron spectrum (XPS). It counts from the clean face's vacuum level, with the substrate's own lines held where they are on the clean face, as spectra are aligned in practice. A measured spectrum counts from the sample's Fermi level, and so lies several eV lower, so it's the distances between the lines here, the substrate's included, that compare with one. A shift is this line less the other, so that a positive one is a higher binding energy. Its initial-state part is the change in the depth of the shell's Kohn–Sham level without a hole, and its final-state part is the rest, which is negative where the hole is better screened. Satellites, multiplets and vibrations are left out.", "method": "Plane-wave PAW DFT in VASP 6.6.1, in r²SCAN, HSE06 and PBEsol, all on that one structure, with a cutoff of 450 eV, real-space projectors, Gaussian smearing of 0.05 eV, the Γ point, and the Coulomb kernel cut off across the vacuum. The PAW files are O, Cu, Si_GW and Cl_GW. Each energy is the difference of two self-consistent total energies, with and without the hole (ΔSCF). The hole is spherical and has no spin, and the rest of the core is frozen. The runs have no spin. The electron leaves the slab. Our own classical correction turns the thin slab, with a hole in every cell, into a thick solid with one hole. It treats the hole as a charge in a layered dielectric (after Komsa and Pasquarello, Phys. Rev. Lett. 110, 095505, 2013), whose permittivity is the slab's own answer to a field in r²SCAN. With a hole the bands' fillings are held, with few or no empty bands, so VASP's warnings of too few bands and of their order are expected. The energy is minimised until a step gains under 3 meV, or for at most 16 steps (twice, if those still gain over 30), in PBEsol from the ground state's orbitals, and then in each other functional from the last one's. That aims at the state which grows out of the ground state, though where the hole pulls an empty level down, electrons can drift into it. Charges are Bader's, from critic2, and count the hole's own. They're only a rough guide to a shift, since a hole makes its atom's basin swell, and the border between two atoms of one element moves easily. So a species' gain of Bader electrons overstates what the hole draws from the slab, most of all where its atom is bonded to the surface. A bond here is a distance within about 0.4 Å of the sum of two covalent radii.", "scale": "The calculation gives only differences, so each functional is made to match one measured line of each element, which no shift depends on: Si 2p3/2 at 107.1 eV in SiH4 gas (our estimate from the 107.3 eV that Ozaki et al., 2016 give for Si 2p, which we take for the doublet's centre); Cl 2p3/2 at 207.39 eV in HCl gas (as given by Beach, 1985); O 1s at 539.9 eV in H2O gas (as given by Ozaki et al., 2016); Cu 2p3/2 at 932.7 eV from the Fermi level in copper (as given by the X-Ray Data Booklet), with HSE06 made to match r²SCAN on Cu(hfac)(vtms) gas instead. ", "known_errors": "Our lab check was on OH, water and small molecules on oxides, half of them on TiO₂. r²SCAN missed 14 measured shifts between two lines of one element in one sample by 0.30 eV on average, or 11% of their mean size (HSE06 by 0.31 eV and PBEsol by 0.29 eV), and by 1.1 at most, and had the right sign in 14 of the 14 of 0.2 eV or more. It missed 4 distances between lines of unlike elements by 0.34 eV on average, or 0.16% (HSE06 by 0.26 eV and PBEsol by 0.53 eV), and by 0.5 at most. That met our own marks. It had no case like this one, with such a species on this sort of substrate, so these values' errors may be larger. A transition metal's own line in a compound is less sure: r²SCAN missed 6 measured shifts of Ti, Cr, Fe and Co between gases by 0.45 eV on average, or 18% (HSE06 by 0.30 eV). The scale of Cu is set in a metallic crystal, and carries over to other materials less well. On such scales r²SCAN's binding energies of gases were off from measurements by -0.1 to +0.1 eV for Sn, -1.2 to -0.3 eV for Ti, -1.1 to -0.3 eV for Cr, +0.3 to +0.4 eV for Fe and +0.2 to +0.9 eV for Co (at most 0.3%), and no other element was tested. A distance between such a line and another element's has that error too, and shifts between like compounds should be surer. On the molecules by which we chose the PAW files, r²SCAN's shifts differed on average from those of all-electron PySCF, whose whole core relaxes, by 0.18 eV for Si (7%; 6 molecules; 0.11 eV in the final-state part alone), 0.09 eV for Cl (3%; 7 molecules; 0.03 eV in the final-state part alone), 0.03 eV for O (2%; 8 molecules; 0.05 eV in the final-state part alone) and 0.09 eV for Cu (16%; 3 molecules; 0.10 eV in the final-state part alone). In tests on a few insulators and semiconductors, a line moved by 0.03 eV on average and 0.16 at most with the holes twice as far apart, at the same coverage (21 holes, in PBEsol); by 0.03 eV on average and 0.10 at most with a thicker slab (9 holes, in PBEsol); by 0.01 eV on average and 0.08 at most with a finer k-mesh (15 holes, in PBEsol); by 0.03 eV on average and 0.13 at most with a cutoff of 600 eV and exact projectors (9 holes, in r²SCAN). Between our thin slabs of one compound, the distance of the substrate's own lines from each other varies by up to about 0.4 eV (0.7 in SrTiO₃). No shift of a surface species from a free molecule was checked against measurements, and such a one also has the error of the face's vacuum level. The lines are for this coverage, and include the field of the species in the other cells. In three PBEsol tests outside metals, a quarter of the coverage moved a line by 0.14 to 0.37 eV, or 14 to 27% of the species' change to the vacuum level. A line also depends on its structure: bonds 0.02 Å shorter moved one molecule's Hf 4f by 0.22 eV.", "not_calculated": "The lines of 2 further sorts of atom in or beside the species.", "substrate": {"about": "Its own lines are of a hole on one atom near the clean slab's middle, which is only 4 Å under its outermost atoms, moved by their initial-state shifts to the mean of that element's atoms there.", "binding_energy_eV": {"Cu 2p3/2": {"r²SCAN": 937.39, "HSE06": 937.46, "PBEsol": 937.4}, "O 1s": {"r²SCAN": 535.73, "HSE06": 535.67, "PBEsol": 536.01}}, "standard_deviation_of_those_atoms'_levels_in_r²SCAN_eV": {"Cu": 0.1, "O": 0.0}, "electronic_permittivity_in_the_slab's_middle_in_r²SCAN": 11.2, "change_of_the_vacuum_level_from_the_clean_face's_in_r²SCAN_eV": 0.3}, "lines": [{"line": "Si 2p3/2", "atom": "Si1", "which_is": "Si in Cl4Si2, bonded to 2 Cl and Si, and to O of the surface", "atoms_like_it_with_itself": 2, "bond_lengths_ang": {"Cl": [2.03, 2.14], "Si": [2.33], "surface O": [1.61]}, "height_over_the_clean_face's_outermost_heavy_atom_ang": 1.7, "doubt": "Its energy was slow to settle, probably as electrons drifted into a level that the hole pulls down. So every functional's value may include some or all of that transfer, and a measured line may be split, or lie higher. ", "binding_energy_eV": {"r²SCAN": 107.09, "HSE06": 107.28, "PBEsol": 107.01}, "shifts": [{"from": "free Si2Cl6's Si bonded to 3 Cl and Si", "eV": {"r²SCAN": -2.1, "HSE06": -2.01, "PBEsol": -2.04}, "initial-state_part_in_r²SCAN_eV": -0.49, "final-state_part_in_r²SCAN_eV": -1.61}], "in_r²SCAN": {"bader_charge_without_and_with_the_hole_e": [2.13, 1.53], "species'_gain_of_bader_electrons_with_the_hole": 0.45, "correction_for_the_hole's_images_already_included_eV": 2.59}}, {"line": "Cl 2p3/2", "atom": "Cl2", "which_is": "Cl, bonded to 2 Cu of the surface", "atoms_like_it_with_itself": 2, "bond_lengths_ang": {"surface Cu": [2.09, 2.55]}, "height_over_the_clean_face's_outermost_heavy_atom_ang": 1.1, "binding_energy_eV": {"r²SCAN": 203.04, "HSE06": 202.9, "PBEsol": 203.17}, "shifts": [{"from": "free Si2Cl6's Cl bonded to Si", "eV": {"r²SCAN": -3.42, "HSE06": -3.57, "PBEsol": -3.26}, "initial-state_part_in_r²SCAN_eV": -1.19, "final-state_part_in_r²SCAN_eV": -2.23}], "in_r²SCAN": {"bader_charge_without_and_with_the_hole_e": [-0.55, 0.03], "species'_gain_of_bader_electrons_with_the_hole": 0.32, "range_of_the_like_atoms'_initial-state_shifts_from_this_one_eV": [0.0, 0.2], "correction_for_the_hole's_images_already_included_eV": 2.43}}, {"line": "Cl 2p3/2", "atom": "Cl3", "which_is": "Cl in Cl4Si2, bonded to Si, and to Cu of the surface", "atoms_like_it_with_itself": 1, "bond_lengths_ang": {"Si": [2.14], "surface Cu": [2.23]}, "height_over_the_clean_face's_outermost_heavy_atom_ang": 1.6, "binding_energy_eV": {"r²SCAN": 205.1, "HSE06": 205.08, "PBEsol": 205.11}, "shifts": [{"from": "free Si2Cl6's Cl bonded to Si", "eV": {"r²SCAN": -1.35, "HSE06": -1.38, "PBEsol": -1.32}, "initial-state_part_in_r²SCAN_eV": 0.53, "final-state_part_in_r²SCAN_eV": -1.88}], "in_r²SCAN": {"bader_charge_without_and_with_the_hole_e": [-0.68, -0.05], "species'_gain_of_bader_electrons_with_the_hole": 0.27, "correction_for_the_hole's_images_already_included_eV": 2.57}}, {"line": "Cl 2p3/2", "atom": "Cl4", "which_is": "Cl in Cl4Si2, bonded to Si", "atoms_like_it_with_itself": 3, "bond_lengths_ang": {"Si": [2.02]}, "height_over_the_clean_face's_outermost_heavy_atom_ang": 3.1, "binding_energy_eV": {"r²SCAN": 204.84, "HSE06": 204.82, "PBEsol": 204.83}, "shifts": [{"from": "free Si2Cl6's Cl bonded to Si", "eV": {"r²SCAN": -1.62, "HSE06": -1.65, "PBEsol": -1.59}, "initial-state_part_in_r²SCAN_eV": -0.31, "final-state_part_in_r²SCAN_eV": -1.31}], "in_r²SCAN": {"bader_charge_without_and_with_the_hole_e": [-0.73, 0.01], "species'_gain_of_bader_electrons_with_the_hole": 0.25, "range_of_the_like_atoms'_initial-state_shifts_from_this_one_eV": [-0.07, 0.22], "correction_for_the_hole's_images_already_included_eV": 2.81}}, {"line": "O 1s", "atom": "O5", "which_is": "surface O bonded to 3 Cu, and to Si of the species", "atoms_like_it_with_itself": 1, "bond_lengths_ang": {"Cu": [1.96, 2.07, 2.11], "species Si": [1.61]}, "height_over_the_clean_face's_outermost_heavy_atom_ang": 0.3, "doubt": "Its energy was slow to settle, probably as electrons drifted into a level that the hole pulls down. So every functional's value may include some or all of that transfer, and a measured line may be split, or lie higher. ", "binding_energy_eV": {"r²SCAN": 536.14, "HSE06": 536.18, "PBEsol": 536.33}, "shifts": [{"from": "the substrate's own line", "eV": {"r²SCAN": 0.41, "HSE06": 0.51, "PBEsol": 0.32}, "initial-state_part_in_r²SCAN_eV": -0.23, "final-state_part_in_r²SCAN_eV": 0.64}], "in_r²SCAN": {"bader_charge_without_and_with_the_hole_e": [-1.44, -0.9], "correction_for_the_hole's_images_already_included_eV": 2.44}}, {"line": "O 1s", "atom": "O6", "which_is": "surface O bonded to 3 Cu, and to Si of the species", "atoms_like_it_with_itself": 1, "bond_lengths_ang": {"Cu": [1.87, 1.91, 2.31], "species Si": [1.64]}, "height_over_the_clean_face's_outermost_heavy_atom_ang": 0.2, "binding_energy_eV": {"r²SCAN": 536.63, "HSE06": 536.61, "PBEsol": 536.77}, "shifts": [{"from": "the substrate's own line", "eV": {"r²SCAN": 0.89, "HSE06": 0.93, "PBEsol": 0.77}, "initial-state_part_in_r²SCAN_eV": 0.15, "final-state_part_in_r²SCAN_eV": 0.74}], "in_r²SCAN": {"bader_charge_without_and_with_the_hole_e": [-1.42, -0.89], "correction_for_the_hole's_images_already_included_eV": 2.46}}, {"line": "Cu 2p3/2", "atom": "Cu7", "which_is": "surface Cu bonded to O, and to Cl of the species", "atoms_like_it_with_itself": 1, "bond_lengths_ang": {"O": [1.9], "species Cl": [2.23]}, "height_over_the_clean_face's_outermost_heavy_atom_ang": -0.6, "binding_energy_eV": {"r²SCAN": 937.4, "HSE06": 937.45, "PBEsol": 937.42}, "shifts": [{"from": "the substrate's own line", "eV": {"r²SCAN": 0.01, "HSE06": -0.01, "PBEsol": 0.02}, "initial-state_part_in_r²SCAN_eV": -0.69, "final-state_part_in_r²SCAN_eV": 0.7}], "in_r²SCAN": {"bader_charge_without_and_with_the_hole_e": [0.52, 1.07], "correction_for_the_hole's_images_already_included_eV": 2.31}}, {"line": "Cu 2p3/2", "atom": "Cu8", "which_is": "surface Cu bonded to O, and to Cl of the species", "atoms_like_it_with_itself": 2, "bond_lengths_ang": {"O": [1.84], "species Cl": [2.09]}, "height_over_the_clean_face's_outermost_heavy_atom_ang": -0.8, "binding_energy_eV": {"r²SCAN": 937.48, "HSE06": 937.5, "PBEsol": 937.5}, "shifts": [{"from": "the substrate's own line", "eV": {"r²SCAN": 0.09, "HSE06": 0.04, "PBEsol": 0.11}, "initial-state_part_in_r²SCAN_eV": -0.22, "final-state_part_in_r²SCAN_eV": 0.31}], "in_r²SCAN": {"bader_charge_without_and_with_the_hole_e": [0.51, 1.07], "range_of_the_like_atoms'_initial-state_shifts_from_this_one_eV": [0.0, 0.42], "correction_for_the_hole's_images_already_included_eV": 2.27}}, {"line": "Cu 2p3/2", "atom": "Cu9", "which_is": "surface Cu bonded to 2 O, and to Cl of the species", "atoms_like_it_with_itself": 1, "bond_lengths_ang": {"O": [1.89, 1.9], "species Cl": [2.55]}, "height_over_the_clean_face's_outermost_heavy_atom_ang": -0.5, "doubt": "Its energy was slow to settle, probably as electrons drifted into a level that the hole pulls down. So every functional's value may include some or all of that transfer, and a measured line may be split, or lie higher. ", "binding_energy_eV": {"r²SCAN": 936.91, "HSE06": 936.88, "PBEsol": 936.97}, "shifts": [{"from": "the substrate's own line", "eV": {"r²SCAN": -0.49, "HSE06": -0.58, "PBEsol": -0.42}, "initial-state_part_in_r²SCAN_eV": -0.57, "final-state_part_in_r²SCAN_eV": 0.08}], "in_r²SCAN": {"bader_charge_without_and_with_the_hole_e": [0.68, 1.21], "correction_for_the_hole's_images_already_included_eV": 2.27}}, {"line": "Cu 2p3/2", "atom": "Cu10", "which_is": "surface Cu bonded to 2 O, and to Cl of the species", "atoms_like_it_with_itself": 1, "bond_lengths_ang": {"O": [1.89, 1.96], "species Cl": [2.49]}, "height_over_the_clean_face's_outermost_heavy_atom_ang": 0.0, "doubt": "Its energy was slow to settle, probably as electrons drifted into a level that the hole pulls down. So every functional's value may include some or all of that transfer, and a measured line may be split, or lie higher. ", "binding_energy_eV": {"r²SCAN": 937.09, "HSE06": 937.31, "PBEsol": 937.17}, "shifts": [{"from": "the substrate's own line", "eV": {"r²SCAN": -0.3, "HSE06": -0.15, "PBEsol": -0.23}, "initial-state_part_in_r²SCAN_eV": -0.01, "final-state_part_in_r²SCAN_eV": -0.29}], "in_r²SCAN": {"bader_charge_without_and_with_the_hole_e": [0.65, 1.15], "correction_for_the_hole's_images_already_included_eV": 2.27}}, {"line": "Cu 2p3/2", "atom": "Cu11", "which_is": "surface Cu bonded to O", "atoms_like_it_with_itself": 1, "bond_lengths_ang": {"O": [1.97]}, "height_over_the_clean_face's_outermost_heavy_atom_ang": -2.8, "doubt": "Its energy was slow to settle, probably as electrons drifted into a level that the hole pulls down. So every functional's value may include some or all of that transfer, and a measured line may be split, or lie higher. ", "binding_energy_eV": {"r²SCAN": 937.3, "HSE06": 937.58, "PBEsol": 937.27}, "shifts": [{"from": "the substrate's own line", "eV": {"r²SCAN": -0.09, "HSE06": 0.12, "PBEsol": -0.13}, "initial-state_part_in_r²SCAN_eV": -0.25, "final-state_part_in_r²SCAN_eV": 0.16}], "in_r²SCAN": {"bader_charge_without_and_with_the_hole_e": [0.28, 0.77], "correction_for_the_hole's_images_already_included_eV": 2.19}}], "agreement_of_the_functionals": {"shifts_whose_sign_they_agree_on": 8, "shifts_whose_sign_they_disagree_on": 1, "other_shifts_within_0.1_eV_of_zero_in_one_or_more": 2, "their_mean_span": "0.14 eV, or 14% of the shifts' mean size"}, "clean_face's_top_atoms'_binding_energies_in_r²SCAN_eV": ["O bonded to 3 Cu, 0.0 Å deep: 535.11", "Cu bonded to 2 O, 0.7 Å deep: 937.66", "O bonded to 4 Cu, 1.1 Å deep: 536.13", "Cu bonded to O, 1.2 Å deep: 937.54", "O bonded to 4 Cu, 2.5 Å deep: 535.58"], "structure": {"about": "In Å, with z along the outward normal. The atoms with lines are numbered, and the rest of the species and the slab's nearest atoms follow.", "cell_ang": [[11.965, 0.0, 0.0], [-5.982, 10.362, 0.0], [0.0, 0.0, 22.0]], "atoms": ["Si1 0.00 0.00 0.00", "Cl2 5.45 2.90 -0.65", "Cl3 -1.10 1.83 -0.14", "Cl4 3.51 -0.30 1.32", "O5 -0.23 -0.75 -1.40", "O6 2.64 0.28 -1.53", "Cu7 -0.86 2.23 -2.32", "Cu8 5.55 2.09 -2.58", "Cu9 4.19 4.44 -2.25", "Cu10 -0.06 -2.67 -1.76", "Cu11 -0.48 -1.95 -4.51", "Si 2.25 0.61 0.02", "Cl -0.79 -0.98 1.59", "Cl 2.03 -3.00 -0.44", "Cl 2.26 2.62 0.43", "O 5.60 1.69 -4.37", "Cu 4.01 -0.67 -2.39", "O 2.58 3.62 -2.81", "O -0.60 -4.46 -2.00", "O -0.38 1.68 -4.07", "Cu 2.71 1.75 -2.75", "O -0.31 -1.79 -6.46", "Cu 1.18 -0.84 -2.93", "Cu 2.44 -3.13 -2.51", "Cu -1.82 -0.99 -2.77", "Cu -1.95 -3.53 -2.95", "Cu -2.07 4.47 -2.52", "Cu 6.80 4.83 -2.57", "Cu -3.50 1.84 -2.62", "Cu 5.59 3.46 -4.93", "Cu -3.25 -1.74 -4.76", "Cu -0.37 3.40 -4.81", "Cu 0.91 4.37 -2.58", "Cu 1.06 -4.30 -4.93", "Cu -2.05 -4.37 -5.13", "Cu -1.81 -2.67 -7.09", "Cu 2.62 3.55 -4.63", "Cu -1.79 0.72 -4.81", "Cu 2.48 -1.67 -4.86"]}, "run_times": ["the ground state of a slab in VASP, in PBEsol and then r²SCAN and then HSE06, with its answer to a field (104 atoms): 2,446 s on 16 vCPUs (Intel Xeon).", "a core hole of a slab in VASP, in PBEsol and then r²SCAN and then HSE06, 11 runs (104 atoms): 1,840 to 2,997 s each on 16 vCPUs (AMD EPYC, Intel Xeon)."]}